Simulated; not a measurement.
{"formula": "SmPdSn", "space_group": "Pnma", "property": "orbital make-up of the electronic states", "method": {"name": "r²SCAN, with Löwdin's projections of the states", "program": "our DFT code", "known_error": "In our tests on 61 crystals, our DFT code and VASP agreed within 0.05 eV on a centre and 1 point on a share nine times in ten, but another choice of orbitals often changes a share by 10 to 60% of itself, and typically moves a centre by 0.1 eV, or by 0.3 for an early metal's d and 0.7 for a metal's p."}, "notes": ["Our DFT code projects the states on free atoms' orbitals, made orthogonal by Löwdin's method, and our own script averages over energy, so counts and shares are approximate.", "A shell's centre is the mean energy of the middle 80% of its filled states, over all its element's atoms, and its marks are the means around their 10% and 90% points. Its count includes its share of the bonds, so a formally empty shell has one too.", "Energies are from the Fermi level, and states are counted down to −12 eV, or −17 for Sm 5d, Sn 5s and Sn 5p. A shell may have gaps between its marks, so its centre is a mean and needn't be a level. Weight in a distant band can pull a mark far out, and the centre too.", "Densities of states are of both spins, and are converged to about 5%, except beside narrow peaks and in dips. Those at the Fermi level are averaged over about 0.1 eV, so beside a steep edge they take in its tail.", "The rest of the states lies in shells that aren't named, such as most elements' outer s, or in no orbital, as between the atoms. Most metals' empty p shells aren't projected on, so their neighbours' counts and shares take in part of that weight.", "The d shell of Sm is wide enough to take in part of the neighbours' states, so its weight in the filled states and at the Fermi level can be too high.", "These states are calculated without spin–orbit coupling, which would split Sn 5p.", "The remaining notes are on the crystal's structure and ground state.", "Sm is calculated as trivalent, with its 4f electrons held in the core, so their moment and levels are left out. Its PAW file is pslibrary's, regenerated with an added f projector that was set by agreement with VASP.", "The ground state's values with spin–orbit coupling are our DFT code's without it, plus the changes that VASP finds in r²SCAN, since our DFT code can't add it with our PAW files that hold 4f electrons in the core."], "caution": "The crystal's structure or ground state is in some doubt; see the notes after the results.", "values": {"filled_shells": {"Sm 5d": {"electrons_per_atom": 2.1, "centre_eV": -2.2, "lower_mark_eV": -6.2, "upper_mark_eV": -0.3}, "Pd 4d": {"electrons_per_atom": 9.3, "centre_eV": -3.21, "lower_mark_eV": -4.2, "upper_mark_eV": -2.0}, "Sn 5s": {"electrons_per_atom": 1.3, "centre_eV": -7.65, "lower_mark_eV": -8.6, "upper_mark_eV": -3.5}, "Sn 5p": {"electrons_per_atom": 3.0, "centre_eV": -2.42, "lower_mark_eV": -4.5, "upper_mark_eV": -0.4}}, "states_at_the_fermi_level_per_eV_per_atom": 0.54, "mean_states_per_eV_per_atom_in_ranges_from_the_fermi_level": {"−1.5 to 0 eV": 0.66, "−0.3 to 0 eV": 0.65, "0 to 0.3 eV": 0.43, "0 to 1.5 eV": 0.49}, "shares_at_the_fermi_level_percent": {"Sm 5d": 42, "Sn 5p": 34, "Pd 4d": 16, "Sn 5s": 2, "the rest": 6}, "states_at_the_fermi_level_per_eV_per_atom_of_its_element": {"Sm 5d": 0.67, "Pd 4d": 0.27, "Sn 5s": 0.028, "Sn 5p": 0.55}}, "structure": {"cell": {"a": 7.383, "b": 4.664, "c": 7.968}, "sites": [["Sm", "4c", -0.0108, 0.25, 0.2053], ["Pd", "4c", 0.2005, 0.25, 0.5838], ["Sn", "4c", 0.3077, 0.25, 0.9121]], "relaxed_in": "r²SCAN", "starting_structure": "a measured one from the Crystallography Open Database"}, "ground_state": {"method": "r²SCAN", "program": "our DFT code", "energy_above_hull_meV_per_atom": 0, "magnetic_order_without_4f_moments": "none"}, "notes_on_the_results": {"notes": ["Within 1.5 eV of the Fermi level the density of states, per eV and atom and averaged over about 0.1 eV, is highest (0.89) at +0.90 eV. It stays above half of that from +0.68 to +1.28 eV. Within 1.5 eV of the Fermi level it is lowest (0.31) at +0.45 eV.", "The remaining notes are on the crystal's structure and ground state.", "Learned potentials relaxed some other structures of this formula and put them higher, and DFT didn't calculate them, so one may still be lower."]}, "run_times": {"this_property": ["Our DFT code, r²SCAN single point with density of states (12 atoms, 200 k-points, 1,134-point k-mesh for the density of states): 48 s on 16 vCPUs (AMD EPYC)."]}}